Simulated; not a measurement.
{"fragment": "SiCl3I", "formula": "SiCl3I", "face": "HfSi(210)", "about": "Part of a network of reactions for the thermal atomic layer deposition of HfSi on itself. The slab was cut from the crystal at rev-vdW-DF2's lattice (a = 6.878, b = 3.778, c = 5.234 Å), and is 6.0 Å thick, with its lowest 42% of atoms held and Si outermost. In rev-vdW-DF2 it had the lowest surface energy of 39 endings of 9 low-index faces that aren't polar, each in its smallest cell, at chemical potentials midway between those of the film's equilibria with its two neighbouring solids. In rev-vdW-DF2's tests of this slab with Cl, CO and an adatom, a finer k-mesh than the energies' moved an energy of adsorption by up to 0.004 eV (0.2%), a wider cell (where the site was the same) by 0.009 eV (0.5%), and more held layers by 0.07 eV (4.1%), where the percentages are of those energies' mean size.", "method": "Plane-wave PAW DFT. rev-vdW-DF2 made the structures and vibrations, from starts that learned potentials proposed, and r²SCAN+rVV10, optB88-vdW and RPBE are single points on those structures. optB88-vdW is close kin to rev-vdW-DF2, so their agreement shows little, and RPBE has no dispersion, so it binds large fragments too weakly. A star marks what is adsorbed. Each fragment is alone in its cell on a clean face, where a film that grows is crowded and rough. Energies are electronic, with no zero-point energy unless they say so. The slab is Hf24Si24, with its lowest 20 atoms held, in a cell of 1.07 nm² by 25 Å, with a dipole correction. Its k-mesh is 2×2 shifted for structures and 3×3 for energies, which are extrapolated from a Gaussian smearing of 0.2 eV. Each energy had a search for lower electronic states. rev-vdW-DF2's also tested for a magnet, and the other methods have spin only where it found one. Free molecules and solids were relaxed in rev-vdW-DF2 too, in cells and meshes of their own, and each method has one cutoff for them and the slab. Atoms count as bonded within 1.22 times the sum of their covalent radii plus 0.1 Å, and hollows of different stacking aren't told apart. Wavenumbers are with the slab held still, so by the reduced mass the stretch of a bond to one of its atoms is too low, by up to about half where that atom is much the lighter.", "search": "The learned potential PET-MAD relaxed 112 starts, which were made by bringing the free molecule down onto the face, and as that could put its centre on the slab, 72 more that were docked. It then tried 96 changes to the lowest. Another learned potential relaxed 144 more starts. DFT relaxed 5 of the proposed structures.", "known_errors": ["Against 9 binding energies of H, O and small molecules on Ru, Rh and Ir, derived from measurements, the mean absolute error was 0.33 eV (29% of the mean size) in rev-vdW-DF2, 0.49 (43%) in r²SCAN+rVV10, 0.33 (29%) in optB88-vdW and 0.29 (25%) in RPBE. In rev-vdW-DF2, all of them were too strong. RPBE's error is mostly that of NH₃ and two alkanes, which it binds too weakly or not at all. In rev-vdW-DF2, 7 differences between them of over 0.2 eV (0.61 on average) were 25% off, and 100% had the right sign. So rev-vdW-DF2 missed our pass mark (0.2 eV and 25%, with differences under 50% off and 85% right in sign). Trends between faces are barely tested. No measured case had a halogen, a precursor or a large ligand, or was on Mo or a compound.", "A random 75 early fragments were searched again, about three times as hard and from another seed. In rev-vdW-DF2 that found a state over 0.1 eV lower (3% of a mean formation energy) in 6 of them, by at most 0.8 eV. The larger ones among them had had about 50 to 65 starts on PET-MAD, where later ones have 112."], "first_starts_that_became_something_else_on_PET-MAD": {"SiCl3* + I*": 10, "SiCl2* + Cl* + I*": 5, "SiCl2I* + Cl*": 1, "SiClI* + 2 Cl*": 1}, "in_rev-vdW-DF2": {"bonded": "Si to 1 Si; Cl to 1 Hf (×2); I to 1 Hf", "bonds_to_the_slab_Å": {"Si2–Si(s)": [2.47], "Cl3–Hf(s)": [2.52], "Cl4–Hf(s)": [2.78], "I5–Hf(s)": [2.83]}, "own_bonds_Å": {"Cl1–Si2": 2.1, "Si2–Cl3": 2.38, "Si2–Cl4": 2.19, "Si2–I5": 2.96}, "bader_charge_e": -1.03, "bader_charges_e": {"Cl1": -0.7, "Si2": 1.52, "Cl3": -0.66, "Cl4": -0.74, "I5": -0.45}, "work_function_eV": {"clean": 4.4, "with_it": 5.09}, "d_band_centre_of_the_bonded_atoms_when_clean_eV": 1.4, "largest_move_of_a_slab_atom_Å": 0.14, "wavenumbers_cm-1": "31 40 53 65 86 103 126 137 147 159 185 195 265 383 486", "poses_and_their_eV_above_it_on_the_structures_mesh": [["Si to 1 Si; Cl to 1 Hf (×2); I to 1 Hf", 0.0], ["Cl to 1 Hf (×2); Si to 1 Si; I to 1 Hf", 0.01], ["Cl to 1 Hf (×2); Si to 1 Si; I to 2 Hf", 0.15], ["I to 1 Hf", 1.24]]}, "run_times": ["a search for a fragment's poses with the learned potential PET-MAD (53 atoms): 448 s on 16 vCPUs (AMD EPYC).", "relaxations with a learned potential, and not DFT (53 atoms): 12 s on one shared H100.", "rev-vdW-DF2 relaxation of a slab, 6 runs (48 to 53 atoms): 69 to 189 s each on 16 vCPUs (AMD EPYC, Intel Xeon).", "rev-vdW-DF2 single point on a slab, with a search for lower electronic states, 3 runs (48 to 53 atoms): 46 to 207 s each on 16 vCPUs (AMD EPYC).", "r²SCAN+rVV10 single point on a slab, with a search for lower electronic states, 2 runs (48 to 53 atoms): 94 to 163 s each on 16 vCPUs (AMD EPYC, Intel Xeon).", "optB88-vdW single point on a slab, with a search for lower electronic states, 2 runs (48 to 53 atoms): 55 to 83 s each on 16 vCPUs (Intel Xeon).", "RPBE single point on a slab, with a search for lower electronic states, 2 runs (48 to 53 atoms): 33 to 47 s each on 16 vCPUs (AMD EPYC, Intel Xeon).", "rev-vdW-DF2 force constants of an adsorbate by finite differences in the DFT code (53 atoms): 775 s on 16 vCPUs (Intel Xeon)."]}